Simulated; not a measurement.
{"material": "amorphous Si₇₄Y₁₅Ge₁₁ oxide", "nominal_atomic_percent": {"Ge": 3.76, "O": 65.81, "Si": 25.3, "Y": 5.13}, "how_its_cells_were_made": "The learned potential PET-MAD-S 1.6 cooled 6 melts of about 100 atoms (starting temperature 3900 to 4400 K) at 85 to 96 K/ps, with its pressure corrected to DFT's, to 45% of their starting temperature, and then to 300 K in a few ps. VASP, in r²SCAN+rVV10 without spin, then relaxed each glass's atoms and volume at 0 K. Springs kept the hot anions from pairing. So fast a quench leaves more disorder than a real glass has, and the composition may really crystallise or unmix.", "cell": "Number 1 of 6. One cell's values scatter about the glass's.", "atoms_in_the_cell": {"Ge": 4, "O": 67, "Si": 25, "Y": 6}, "structure": {"method": "A learned potential's quench, last relaxed in r²SCAN+rVV10 by our DFT code.", "cubic_cell_side_angstrom": 11.392, "positions_angstrom": {"Ge": [[2.64, 4.45, 9.03], [6.75, 3.91, 4.74], [0.05, 3.04, 8.22], [6.42, 2.75, 0.6]], "O": [[7.77, 3.88, 0.47], [6.21, 0.98, 5.74], [6.72, 8.04, 4.36], [1.01, 0.89, 10.71], [4.93, 7.66, 6.37], [5.68, 2.05, 10.6], [7.2, 1.58, 1.67], [4.54, 10.58, 4.67], [2.97, 5.84, 4.74], [3.24, 3.01, 9.78], [11.11, 8.5, 10.2], [3.61, 0.5, 9.9], [5.96, 9.11, 8.57], [1.73, 10.59, 2.78], [4.18, 8.09, 10.37], [4.27, 7.77, 3.51], [1.78, 7.65, 2.96], [3.27, 5.61, 10.16], [1.59, 11.34, 8.27], [2.38, 9.36, 5.9], [9.04, 3.68, 9.67], [4.31, 10.54, 7.28], [10.06, 1.7, 0.34], [1.3, 2.38, 7.17], [1.8, 7.41, 11.27], [6.61, 7.15, 10.12], [8.04, 10.51, 1.35], [0.29, 4.6, 5.0], [5.84, 3.27, 6.14], [7.24, 5.5, 5.26], [9.73, 6.18, 5.98], [1.94, 9.93, 10.58], [8.97, 6.09, 10.48], [7.94, 3.24, 3.75], [6.54, 9.86, 6.15], [6.58, 0.35, 8.09], [0.34, 8.87, 1.3], [0.67, 7.14, 5.76], [3.6, 5.66, 2.2], [10.41, 9.58, 7.84], [2.28, 7.54, 8.61], [3.09, 4.9, 7.41], [2.76, 0.64, 5.96], [8.04, 5.15, 7.74], [6.95, 11.07, 3.62], [8.2, 8.02, 0.64], [6.1, 8.81, 2.03], [6.27, 9.6, 11.03], [5.23, 3.79, 1.3], [7.7, 2.52, 7.67], [11.24, 2.58, 3.3], [5.17, 4.22, 3.87], [9.34, 0.7, 2.99], [10.69, 1.71, 9.03], [2.22, 2.94, 4.26], [4.89, 2.14, 8.05], [10.13, 10.88, 10.2], [10.1, 3.62, 7.29], [10.16, 4.59, 0.75], [7.63, 7.55, 6.76], [10.6, 6.49, 3.5], [11.22, 9.44, 3.91], [1.15, 4.73, 2.5], [0.25, 0.17, 5.9], [0.87, 4.29, 9.13], [8.69, 8.64, 9.54], [6.13, 6.18, 2.44]], "Si": [[5.69, 8.48, 10.02], [5.85, 10.4, 7.68], [8.21, 6.07, 6.42], [5.05, 4.95, 2.4], [6.07, 11.02, 4.94], [2.05, 0.0, 9.85], [10.76, 0.98, 10.5], [3.46, 10.55, 5.9], [6.37, 8.11, 5.94], [0.95, 8.81, 11.17], [4.39, 1.91, 9.59], [3.07, 6.69, 3.36], [10.08, 9.48, 9.38], [9.02, 4.56, 11.01], [7.9, 0.28, 2.44], [0.93, 3.74, 3.74], [1.41, 0.78, 6.87], [2.89, 7.18, 10.03], [1.01, 9.16, 2.81], [11.04, 6.1, 5.0], [8.68, 3.71, 8.09], [5.82, 7.66, 3.08], [6.29, 1.84, 7.19], [8.17, 7.46, 10.5], [7.17, 9.25, 0.93]], "Y": [[0.11, 9.23, 6.1], [0.07, 6.23, 1.62], [3.59, 3.78, 5.59], [9.42, 2.84, 2.12], [0.13, 0.42, 3.68], [2.84, 7.14, 6.59]]}}, "density": {"method": "The volume that VASP's r²SCAN+rVV10 gave after the learned potential's quench.", "known_error": "It was 4% from the measured density (root mean square) in 45 oxide glasses and dense films.", "g_per_cm3": 2.92}, "thermal_conductivity": {"method": "Calculated by the harmonic theory of Allen and Feldman, in r²SCAN+rVV10 without spin, by our plane-wave PAW DFT code. That relaxed the cell's atoms again at its volume, to 0.003 eV/Å, and found its force constants by perturbation theory, at 500 eV and Γ. They were interpolated to 4×4×4 wavevectors, with the long-ranged forces of the Born charges. A mode's diffusivity sums its couplings to the others by the heat flux, and we gave that sum's delta function a Gaussian's standard deviation of 1.4 meV, which is four spacings of the lower half of the modes. The modes have Bose–Einstein statistics, and the structure is frozen at every temperature. Anharmonicity, the long free paths of sound waves, any electrons' heat and a film's interfaces are left out.", "known_error": "It usually reads low, and it failed its check on films. For about 55 bulk oxide glasses at room temperature, it gave a median 0.8 of the measured value, and 0.65 to 1.1 for eight in ten. About a quarter of those were measured as diffusivities, which we multiplied by our own heat capacities. For 19 oxide and nitride films the median was 0.8 too, but that range was 0.5 to 1.6, and it predicted the changes between one laboratory's films no better than assuming none. In–Zn and In–Ga–Zn oxides read 0.45 to 0.75, and no oxide of Hf or Zr could be checked. Other temperatures are nearly unchecked, and the cold values can be much lower still, as Si₃N₄'s was at 100 K.", "at_300_k_w_per_m_k": 0.704, "along_x_y_and_z_at_300_k_w_per_m_k": [0.672, 0.769, 0.673], "by_temperature_w_per_m_k": {"100 K": 0.384, "150 K": 0.513, "200 K": 0.599, "250 K": 0.659, "300 K": 0.704, "400 K": 0.767, "500 K": 0.807, "600 K": 0.833}}, "dielectric_response": {"method": "Perturbation theory in r²SCAN+rVV10 by our DFT code, on a shifted 2×2×2 mesh, with the ions' part from the harmonic modes at Γ. One soft mode can dominate that part in a cell.", "known_error": "These weren't themselves checked against measurements. In 356 oxide cells both constants were a median 2% above those of a method in VASP, whose static constant erred by about 25% against measured oxides. That one was 1.6 to 1.8 times too high for five of nine films with much La or Zr, and only 0.4 to 0.6 of the four highest measured constants, those of Nb₂O₅, SrTa₂O₆, LaLuO₃ and a bismuth borate.", "electronic_dielectric_constant": 2.48, "static_dielectric_constant": 5.59, "mean_born_charges_e": {"Ge": 3.23, "O": -1.73, "Si": 3.27, "Y": 3.51}}, "run_times": ["r²SCAN+rVV10 relaxation, perturbation theory with a field and Allen–Feldman sums in our DFT code (102 atoms): 493 s on 16 vCPUs (AMD EPYC)."]}